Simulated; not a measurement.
{"formula": "Sc3Ag2In4", "space_group": "C2/m", "property": "relaxed structure and formation energy", "method": {"name": "r²SCAN", "program": "dft", "known_error": "On alloys and other crystals with few anions or none in our tests, it missed measured formation enthalpies by 0.05 eV per atom and volumes by 1.5% on average. Its competing phases and elements may have used any of our builds. Put on one zero, their energies agreed within 0.13 meV per atom in nine of ten, but about one magnetic run in fifty ended in another state."}, "notes": ["A learned potential took the relaxation's first steps, and DFT finished it. No distortion of lower symmetry was looked for, except any that an order of spins or orbitals brings, so the crystal may be unstable against one.", "The hull is built from a list of measured and predicted phases of these elements, in the same method. Most of those were relaxed by a learned potential and then loosely by DFT, which in a few left the potential's cell as it was.", "In our tests the cohesive energies of 22 transition metals missed by 0.4 eV per atom on average, and a compound carries its elements' errors in proportion.", "The states at the Fermi level are averaged over about 0.1 eV.", "A label such as Sc1 counts that element's sites, in the structure's order.", "The formation energy is relative to hcp Sc (ferromagnetic in r²SCAN, unlike the real metal; the moments lower that metal by about 40 meV per Sc atom), fcc Ag and tetragonal In.", "Our list of phases has no other structure of this formula, so none was compared."], "caution": "Some of these results are doubtful; see the notes after them.", "values": {"formation_energy_eV_per_atom": -0.401, "energy_above_hull_meV_per_atom": 30, "cohesive_energy_eV_per_atom": 3.45, "band_gap_eV": 0.0, "states_at_fermi_level_per_eV_per_atom": 0.5, "unenhanced_sommerfeld_coefficient_mJ_per_K2_per_mol_of_atoms": 1.19, "density_g_per_cm3": 6.97, "volume_Å3_per_atom": 21.45, "magnetic_order": "ferromagnetic", "kind_of_order_is_decided_in_this_method": false, "net_moment_μB_per_formula_unit": 1.37, "dimensions_of_bonding": 3, "is_polar": false, "nearest_neighbours_Å": {"Ag–In": 2.71, "Sc–Ag": 3.15, "Sc–In": 3.16}, "neighbours": {"Sc1": "8 In (2 at 3.16, 4 at 3.19 and 2 at 3.25 Å), 4 Ag at 3.22 Å and 2 Sc at 3.28 Å", "Sc2": "4 Ag (1 at 3.15, 1 at 3.17 and 2 at 3.22 Å), 8 In at 3.16 to 3.30 Å and 2 Sc at 3.22 and 3.28 Å", "Ag": "5 In (3 at 2.71 to 2.72 and 2 at 3.26 to 3.30 Å) and 6 Sc (1 at 3.15, 1 at 3.17 and 4 at 3.22 Å)", "In1": "3 Ag (2 at 2.72 and 1 at 3.26 Å), 2 In at 2.85 and 3.22 Å and 6 Sc (2 at 3.16 and 4 at 3.21 Å)", "In2": "2 Ag at 2.71 and 3.30 Å, 3 In (2 at 2.84 and 1 at 3.22 Å) and 6 Sc at 3.17 to 3.30 Å"}, "lowest_mixture_of_other_formulas": [{"formula": "ScAg2In", "space_group": "Fm-3m", "share_of_atoms": 0.37, "formation_energy_eV_per_atom": -0.337, "structure_is_from": "the Materials Project"}, {"formula": "ScIn", "space_group": "P4/mmm", "share_of_atoms": 0.333, "formation_energy_eV_per_atom": -0.556, "structure_is_from": "the Materials Project"}, {"formula": "Sc2AgIn5", "space_group": "Pbam", "share_of_atoms": 0.296, "formation_energy_eV_per_atom": -0.409, "structure_is_by_analogy": true}], "energy_above_that_mixture_meV_per_atom": 30}, "structure": {"cell": {"a": 10.519, "b": 4.781, "c": 8.879, "beta": 120.16}, "sites": [["Sc", "2a", 0, 0, 0], ["Sc", "4i", 0.3351, 0, 0.3364], ["Ag", "4i", 0.3898, 0, 0.7189], ["In", "4i", 0.0568, 0, 0.3845], ["In", "4i", 0.2775, 0, 0.9348]], "relaxed_in": "r²SCAN", "before_relaxation": {"source": "a calculated one from the Alexandria database", "space_group": "C2/m", "cell": {"a": 10.598, "b": 4.816, "c": 8.934, "beta": 120.62}, "sites": [["Sc", "2a", 0, 0, 0], ["Sc", "4i", 0.3355, 0, 0.3354], ["Ag", "4i", 0.3908, 0, 0.7199], ["In", "4i", 0.0586, 0, 0.3863], ["In", "4i", 0.2787, 0, 0.9362]]}}, "notes_on_the_results": {"notes": ["The magnetic order is undecided, since the lowest states are too close to rank with confidence. DFT often gives a metal weak moments that the real one lacks, so this one's may not be real."]}, "run_times": {"relaxation_and_ground_state": ["The learned potential PET-MAD, first guess at the structure, which DFT may not use (9 atoms): 14 s on 4 vCPUs (AMD EPYC).", "r²SCAN single point, 2 runs (9 atoms): 11 s (192 k-points, light settings) and 18 s (60 k-points, spin-polarised) on 4 vCPUs (AMD EPYC).", "r²SCAN single point, 15 runs (spin-polarised): from 8 s (9 atoms, 192 k-points, light settings) to 54 s (18 atoms, 240 k-points) on 16 vCPUs (AMD EPYC), summing to 5.4 min.", "r²SCAN relaxation, 3 runs (spin-polarised): from 32 s (9 atoms, 240 k-points, 6 steps) to 75 s (18 atoms, 240 k-points, 4 steps) on 16 vCPUs (AMD EPYC), summing to 2.4 min.", "r²SCAN single point, 3 runs (spin-polarised, light settings): from 38 s (18 atoms, 96 k-points) to 3.4 min (36 atoms, 50 k-points) on 16 vCPUs (AMD EPYC), summing to 5.2 min.", "r²SCAN single point with band energies (9 atoms, 480 k-points, bands at 347 k-points, spin-polarised): 38 s on 16 vCPUs (AMD EPYC).", "Together these used 3.7 vCPU-hours."]}}